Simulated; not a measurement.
{"formula": "Cs3La3ZrSe8", "space_group": "R-3m", "property": "relaxed structure and formation energy", "method": {"name": "r²SCAN+rVV10", "program": "dft"}, "notes": ["A learned potential took the relaxation's first steps, and DFT finished it. No distortion of lower symmetry was looked for, except any that an order of spins or orbitals brings, so the crystal may be unstable against one.", "The hull is built from a list of measured and predicted phases of these elements, in the same method. Most of those were relaxed by a learned potential and then loosely by DFT, which in a few left the potential's cell as it was.", "In our tests the cohesive energies of 22 transition metals missed by 0.4 eV per atom on average, and a compound carries its elements' errors in proportion.", "A label such as Se1 counts that element's sites, in the structure's order.", "Our list of phases has no other structure of this formula, so none was compared.", "The gap in r²SCAN+rVV10 is typically 20 to 30% too narrow, by our tests."], "values": {"formation_energy_eV_per_atom": -1.971, "energy_above_hull_meV_per_atom": 35, "cohesive_energy_eV_per_atom": 4.81, "band_gap_eV": 1.99, "gap_is_direct": true, "least_direct_gap_eV": 1.99, "density_g_per_cm3": 4.7, "volume_Å3_per_atom": 36.27, "magnetic_order": "none", "dimensions_of_bonding": 3, "is_polar": false, "nearest_neighbours_Å": {"Zr–Se": 2.74, "La–Se": 2.98, "Cs–Se": 3.59}, "neighbours": {"Cs": "6 Se (2 at 3.59 and 4 at 3.60 Å)", "La": "6 Se (2 at 2.98 and 4 at 3.02 Å) [LaSe₆ octahedron, angles 78 to 102°]", "Zr": "6 Se at 2.74 Å [ZrSe₆ octahedron]", "Se1": "3 La at 2.98 Å and 3 Cs at 3.59 Å", "Se2": "1 Zr at 2.74 Å, 2 La at 3.02 Å and 2 Cs at 3.60 Å"}, "lowest_mixture_of_other_formulas": [{"formula": "CsLaSe2", "space_group": "R-3m", "share_of_atoms": 0.533, "formation_energy_eV_per_atom": -2.095, "structure_is_by_analogy": true}, {"formula": "La2ZrSe5", "space_group": "Pnma", "share_of_atoms": 0.267, "formation_energy_eV_per_atom": -2.102, "structure_is_from": "the Materials Project"}, {"formula": "Cs2ZrSe3", "space_group": "Cmcm", "share_of_atoms": 0.2, "formation_energy_eV_per_atom": -1.641, "structure_is_from": "the Materials Project"}], "energy_above_that_mixture_meV_per_atom": 35}, "structure": {"cell": {"a": 8.621, "c": 25.359}, "sites": [["Cs", "9d", 0.5, 0, 0.5], ["La", "9e", 0.5, 0, 0], ["Zr", "3a", 0, 0, 0], ["Se", "6c", 0, 0, 0.2685], ["Se", "18h", 0.1524, 0.8476, 0.0605]], "relaxed_in": "r²SCAN+rVV10", "before_relaxation": {"source": "a calculated one from the Alexandria database", "space_group": "R-3m", "cell": {"a": 8.695, "c": 25.609}, "sites": [["Cs", "9d", 0.5, 0, 0.5], ["La", "9e", 0.5, 0, 0], ["Zr", "3a", 0, 0, 0], ["Se", "6c", 0, 0, 0.2692], ["Se", "18h", 0.1528, 0.8472, 0.0599]]}}, "notes_on_the_results": {"notes": ["Through its 6 Se, La shares edges with 4 La and 2 Zr. Through its 6 Se, Zr shares edges with 6 La. That count leaves out Cs.", "The formation energy is relative to bcc Cs, double hcp La, ω-Zr (lower in r²SCAN+rVV10 than its usual form) and trigonal Se.", "No moments survive from a start with parallel spins.", "The band gap is direct, at Γ."], "on_the_method": {"known_error": "On compounds with a large volume per atom in our tests, it missed measured formation enthalpies by 0.06 eV per atom and volumes by 1.7% on average. Its competing phases and elements may have used any of our builds. Put on one zero, their energies agreed within 0.13 meV per atom in nine of ten, but about one magnetic run in fifty ended in another state."}}, "run_times": {"relaxation_and_ground_state": ["The learned potential PET-MAD, first guess at the structure, which DFT may not use (15 atoms): 10 s on 4 vCPUs (AMD EPYC).", "r²SCAN+rVV10 single point (15 atoms, 25 k-points, spin-polarised): 30 s on 4 vCPUs (Intel Xeon).", "r²SCAN+rVV10 relaxation, 2 runs (15 atoms): 6 s (108 k-points, 2 steps) and 13 s (25 k-points, 6 steps) on 16 vCPUs.", "r²SCAN+rVV10 single point with band energies (15 atoms, 25 k-points, bands at 28 k-points): 6 s on 16 vCPUs (AMD EPYC).", "r²SCAN+rVV10 single point with band energies (15 atoms, 25 k-points, bands at 3 k-points): 20 s on 4 vCPUs (Intel Xeon).", "Together these used 11 vCPU-minutes."]}}